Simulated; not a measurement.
{"material": "amorphous La₀.₈Si₀.₂O₁.₆ on 4H-SiC", "family": "amorphous insulators on GaN and silicon carbide", "design": {"channel": "4H-SiC", "host": "La", "guest": "Si", "share": 0.2, "nitrogen": 0}, "what": "one periodic stack of amorphous La₀.₈Si₀.₂O₁.₆ and 4H-SiC(0001), with two interfaces", "formula": "La28C120H24O68Si127", "method": "Quenched from the melt with the learned potential PET-MAD, and partly relaxed in r²SCAN with the channel's inner planes held. The barriers use this stack's line-up, HSE06 edges for the channel, and dielectric-dependent PBE0 edges for the vibrating glass. The channel is two mirrored halves, whose backs are capped with hydrogen and face each other across a gap.", "check_against_measurements": {"summary": "Barriers for holes were compared with 18 photoemission values from three groups, mostly of simple oxides on GaN. A change of insulator within one group's values was 0.63 eV off, against 1.03 eV for predicting no change, but among the metal oxides alone it was hardly better than predicting no change. Barriers for electrons failed the same check (1.6 eV off, no better than no change), and oxynitrides, the interface's own dipole and the other properties are unchecked.", "properties": {"barrier for holes": {"bar": "missed, with an error in a change of 0.63 eV, where 0.5 was allowed and predicting no change gives 1.03", "least_change_taken_as_resolved": "0.65 eV"}}, "failed": {"barrier for electrons": "an error in a change of 1.63 eV, against a bar of 0.50 and 1.60 for predicting no change"}}, "known_limit": "Against 12 measured cases on GaN and SiC, ten of this method's conduction edges were within about 0.8 eV, as often high as low. MgO's was about 3 eV too low, and that of an oxide of Al and Ti 1.5 eV too high. So a change in the barrier for electrons between insulators was no better than predicting none.", "caveats": ["By our own rule, a cell is partly crystallised if its cations' strongest Bragg peak is over half a perfect crystal's. Glassy ones have 0.15 to 0.4 of it, and some lie between.", "The hybrid's gaps of these glasses can miss those of real films by about 2 eV either way. Silica's is 9.9 eV against a measured 8.9 (Afanas'ev and Stesmans, 2000), and MgO's barriers on GaN are 2.3 eV for holes and 0.1 for electrons, against a measured 1.2 and 2.8 (Supardan and colleagues, 2019)."], "quench_ps": 13.8, "partly_crystallised": false, "strongest_bragg_peak_of_the_cations": 0.314, "barriers_ev": {"electrons": 0.667, "holes": 2.034}, "r2scan_gap_at_one_k_point_ev": 1.637, "largest_force_left_ev_angstrom": 0.107, "structure_from_learned_potential": {"lattice_angstrom": [[9.228, 5.328, 0.0], [-9.228, 5.328, 0.0], [0.0, 0.0, 46.248]], "sites_fractional": [["Si", 0.9997, 0.5069, 0.5925], ["Si", 0.1685, 0.8347, 0.5881], ["Si", 0.0054, 0.0046, 0.5931], ["Si", 0.1673, 0.3353, 0.5946], ["Si", 0.3305, 0.6639, 0.5921], ["Si", 0.3378, 0.1653, 0.5927], ["Si", 0.5014, 0.5, 0.5949], ["Si", 0.6659, 0.8315, 0.5933], ["Si", 0.4979, 0.9904, 0.5915], ["Si", 0.6683, 0.3344, 0.5935], ["Si", 0.8377, 0.6723, 0.5927], ["Si", 0.8342, 0.1669, 0.5952], ["C", 0.1667, 0.6669, 0.5775], ["C", 0.3361, 0.0002, 0.5778], ["C", 0.1711, 0.1702, 0.5797], ["C", 0.3339, 0.4983, 0.5798], ["C", 0.4999, 0.8278, 0.5779], ["C", 0.5018, 0.3339, 0.5796], ["C", 0.6678, 0.6664, 0.5796], ["C", 0.835, 0.001, 0.5801], ["C", 0.6665, 0.1647, 0.5802], ["C", 0.8326, 0.5023, 0.5789], ["C", 0.0019, 0.8372, 0.5782], ["C", 0.0, 0.3359, 0.5805], ["Si", 0.1666, 0.6665, 0.5373], ["Si", 0.3338, 0.0002, 0.5374], ["Si", 0.1675, 0.1679, 0.5386], ["Si", 0.3336, 0.4992, 0.5388], ["Si", 0.5003, 0.8321, 0.5378], ["Si", 0.5003, 0.3338, 0.5387], ["Si", 0.6664, 0.6663, 0.5387], ["Si", 0.8334, 0.0004, 0.5389], ["Si", 0.6671, 0.1665, 0.5389], ["Si", 0.8327, 0.5001, 0.5383], ["Si", 0.0, 0.834, 0.5376], ["Si", 0.9998, 0.3335, 0.539], ["C", 0.1667, 0.5, 0.5246], ["C", 0.3333, 0.8333, 0.5246], ["C", 0.1667, 1.0, 0.5246], ["C", 0.3333, 0.3333, 0.5246], ["C", 0.5, 0.6667, 0.5246], ["C", 0.5, 0.1667, 0.5246], ["C", 0.6667, 0.5, 0.5246], ["C", 0.8333, 0.8333, 0.5246], ["C", 0.6667, 1.0, 0.5246], ["C", 0.8333, 0.3333, 0.5246], ["C", 0.0, 0.6667, 0.5246], ["C", 0.0, 0.1667, 0.5246], ["Si", 0.1667, 0.5, 0.4837], ["Si", 0.3333, 0.8333, 0.4837], ["Si", 0.1667, 1.0, 0.4837], ["Si", 0.3333, 0.3333, 0.4837], ["Si", 0.5, 0.6667, 0.4837], ["Si", 0.5, 0.1667, 0.4837], ["Si", 0.6667, 0.5, 0.4837], ["Si", 0.8333, 0.8333, 0.4837], ["Si", 0.6667, 1.0, 0.4837], ["Si", 0.8333, 0.3333, 0.4837], ["Si", 0.0, 0.6667, 0.4837], ["Si", 0.0, 0.1667, 0.4837], ["C", 0.1667, 0.6667, 0.47], ["C", 0.3333, 0.0, 0.47], ["C", 0.1667, 0.1667, 0.47], ["C", 0.3333, 0.5, 0.47], ["C", 0.5, 0.8333, 0.47], ["C", 0.5, 0.3333, 0.47], ["C", 0.6667, 0.6667, 0.47], ["C", 0.8333, 0.0, 0.47], ["C", 0.6667, 0.1667, 0.47], ["C", 0.8333, 0.5, 0.47], ["C", 0.0, 0.8333, 0.47], ["C", 0.0, 0.3333, 0.47], ["Si", 0.1667, 0.6667, 0.4292], ["Si", 0.3333, 0.0, 0.4292], ["Si", 0.1667, 0.1667, 0.4292], ["Si", 0.3333, 0.5, 0.4292], ["Si", 0.5, 0.8333, 0.4292], ["Si", 0.5, 0.3333, 0.4292], ["Si", 0.6667, 0.6667, 0.4292], ["Si", 0.8333, 0.0, 0.4292], ["Si", 0.6667, 0.1667, 0.4292], ["Si", 0.8333, 0.5, 0.4292], ["Si", 0.0, 0.8333, 0.4292], ["Si", 0.0, 0.3333, 0.4292], ["C", 1.0, 0.5, 0.4157], ["C", 0.1667, 0.8333, 0.4157], ["C", 0.0, 0.0, 0.4157], ["C", 0.1667, 0.3333, 0.4157], ["C", 0.3333, 0.6667, 0.4157], ["C", 0.3333, 0.1667, 0.4157], ["C", 0.5, 0.5, 0.4157], ["C", 0.6667, 0.8333, 0.4157], ["C", 0.5, 1.0, 0.4157], ["C", 0.6667, 0.3333, 0.4157], ["C", 0.8333, 0.6667, 0.4157], ["C", 0.8333, 0.1667, 0.4157], ["Si", 1.0, 0.5, 0.3748], ["Si", 0.1667, 0.8333, 0.3748], ["Si", 0.0, 0.0, 0.3748], ["Si", 0.1667, 0.3333, 0.3748], ["Si", 0.3333, 0.6667, 0.3748], ["Si", 0.3333, 0.1667, 0.3748], ["Si", 0.5, 0.5, 0.3748], ["Si", 0.6667, 0.8333, 0.3748], ["Si", 0.5, 1.0, 0.3748], ["Si", 0.6667, 0.3333, 0.3748], ["Si", 0.8333, 0.6667, 0.3748], ["Si", 0.8333, 0.1667, 0.3748], ["C", 0.1667, 0.6667, 0.3611], ["C", 0.3333, 0.0, 0.3611], ["C", 0.1667, 0.1667, 0.3611], ["C", 0.3333, 0.5, 0.3611], ["C", 0.5, 0.8333, 0.3611], ["C", 0.5, 0.3333, 0.3611], ["C", 0.6667, 0.6667, 0.3611], ["C", 0.8333, 0.0, 0.3611], ["C", 0.6667, 0.1667, 0.3611], ["C", 0.8333, 0.5, 0.3611], ["C", 0.0, 0.8333, 0.3611], ["C", 0.0, 0.3333, 0.3611], ["H", 0.1667, 0.6667, 0.338], ["H", 0.3333, 0.0, 0.338], ["H", 0.1667, 0.1667, 0.338], ["H", 0.3333, 0.5, 0.338], ["H", 0.5, 0.8333, 0.338], ["H", 0.5, 0.3333, 0.338], ["H", 0.6667, 0.6667, 0.338], ["H", 0.8333, 0.0, 0.338], ["H", 0.6667, 0.1667, 0.338], ["H", 0.8333, 0.5, 0.338], ["H", 0.0, 0.8333, 0.338], ["H", 0.0, 0.3333, 0.338], ["Si", 0.9939, 0.497, 0.9992], ["Si", 0.1664, 0.8345, 0.9959], ["Si", 0.0025, 0.0053, 0.9992], ["Si", 0.1656, 0.3334, 0.0006], ["Si", 0.333, 0.6665, 0.9983], ["Si", 0.3339, 0.1685, 0.9991], ["Si", 0.5009, 0.5007, 0.9975], ["Si", 0.6688, 0.8362, 0.9999], ["Si", 0.5006, 0.9961, 0.9978], ["Si", 0.6649, 0.3317, 0.999], ["Si", 0.8347, 0.6705, 0.9997], ["Si", 0.831, 0.1667, 0.0114], ["C", 0.1642, 0.6662, 0.0116], ["C", 0.3341, 0.9991, 0.0116], ["C", 0.1675, 0.1682, 0.0137], ["C", 0.3337, 0.5004, 0.0126], ["C", 0.4998, 0.8324, 0.0131], ["C", 0.5005, 0.3347, 0.0129], ["C", 0.6662, 0.6677, 0.0129], ["C", 0.8351, 0.0005, 0.0149], ["C", 0.6623, 0.1648, 0.014], ["C", 0.8307, 0.5, 0.0132], ["C", 0.0028, 0.8376, 0.0123], ["C", 0.9999, 0.335, 0.0149], ["Si", 0.1663, 0.6674, 0.0533], ["Si", 0.3329, 0.999, 0.0533], ["Si", 0.1673, 0.1667, 0.0544], ["Si", 0.3342, 0.5004, 0.0538], ["Si", 0.4991, 0.8326, 0.054], ["Si", 0.5001, 0.3342, 0.0538], ["Si", 0.6658, 0.6661, 0.0539], ["Si", 0.8338, 0.9989, 0.0557], ["Si", 0.6644, 0.1662, 0.0554], ["Si", 0.8327, 0.5005, 0.0541], ["Si", 0.0015, 0.8344, 0.0536], ["Si", 0.0012, 0.3348, 0.0558], ["C", 0.1667, 0.5, 0.0679], ["C", 0.3333, 0.8333, 0.0679], ["C", 0.1667, 1.0, 0.0679], ["C", 0.3333, 0.3333, 0.0679], ["C", 0.5, 0.6667, 0.0679], ["C", 0.5, 0.1667, 0.0679], ["C", 0.6667, 0.5, 0.0679], ["C", 0.8333, 0.8333, 0.0679], ["C", 0.6667, 1.0, 0.0679], ["C", 0.8333, 0.3333, 0.0679], ["C", 0.0, 0.6667, 0.0679], ["C", 0.0, 0.1667, 0.0679], ["Si", 0.1667, 0.5, 0.1089], ["Si", 0.3333, 0.8333, 0.1089], ["Si", 0.1667, 1.0, 0.1089], ["Si", 0.3333, 0.3333, 0.1089], ["Si", 0.5, 0.6667, 0.1089], ["Si", 0.5, 0.1667, 0.1089], ["Si", 0.6667, 0.5, 0.1089], ["Si", 0.8333, 0.8333, 0.1089], ["Si", 0.6667, 1.0, 0.1089], ["Si", 0.8333, 0.3333, 0.1089], ["Si", 0.0, 0.6667, 0.1089], ["Si", 0.0, 0.1667, 0.1089], ["C", 0.1667, 0.6667, 0.1225], ["C", 0.3333, 0.0, 0.1225], ["C", 0.1667, 0.1667, 0.1225], ["C", 0.3333, 0.5, 0.1225], ["C", 0.5, 0.8333, 0.1225], ["C", 0.5, 0.3333, 0.1225], ["C", 0.6667, 0.6667, 0.1225], ["C", 0.8333, 0.0, 0.1225], ["C", 0.6667, 0.1667, 0.1225], ["C", 0.8333, 0.5, 0.1225], ["C", 0.0, 0.8333, 0.1225], ["C", 0.0, 0.3333, 0.1225], ["Si", 0.1667, 0.6667, 0.1633], ["Si", 0.3333, 0.0, 0.1633], ["Si", 0.1667, 0.1667, 0.1633], ["Si", 0.3333, 0.5, 0.1633], ["Si", 0.5, 0.8333, 0.1633], ["Si", 0.5, 0.3333, 0.1633], ["Si", 0.6667, 0.6667, 0.1633], ["Si", 0.8333, 0.0, 0.1633], ["Si", 0.6667, 0.1667, 0.1633], ["Si", 0.8333, 0.5, 0.1633], ["Si", 0.0, 0.8333, 0.1633], ["Si", 0.0, 0.3333, 0.1633], ["C", 1.0, 0.5, 0.1768], ["C", 0.1667, 0.8333, 0.1768], ["C", 0.0, 0.0, 0.1768], ["C", 0.1667, 0.3333, 0.1768], ["C", 0.3333, 0.6667, 0.1768], ["C", 0.3333, 0.1667, 0.1768], ["C", 0.5, 0.5, 0.1768], ["C", 0.6667, 0.8333, 0.1768], ["C", 0.5, 1.0, 0.1768], ["C", 0.6667, 0.3333, 0.1768], ["C", 0.8333, 0.6667, 0.1768], ["C", 0.8333, 0.1667, 0.1768], ["Si", 1.0, 0.5, 0.2178], ["Si", 0.1667, 0.8333, 0.2178], ["Si", 0.0, 0.0, 0.2178], ["Si", 0.1667, 0.3333, 0.2178], ["Si", 0.3333, 0.6667, 0.2178], ["Si", 0.3333, 0.1667, 0.2178], ["Si", 0.5, 0.5, 0.2178], ["Si", 0.6667, 0.8333, 0.2178], ["Si", 0.5, 1.0, 0.2178], ["Si", 0.6667, 0.3333, 0.2178], ["Si", 0.8333, 0.6667, 0.2178], ["Si", 0.8333, 0.1667, 0.2178], ["C", 0.1667, 0.6667, 0.2314], ["C", 0.3333, 0.0, 0.2314], ["C", 0.1667, 0.1667, 0.2314], ["C", 0.3333, 0.5, 0.2314], ["C", 0.5, 0.8333, 0.2314], ["C", 0.5, 0.3333, 0.2314], ["C", 0.6667, 0.6667, 0.2314], ["C", 0.8333, 0.0, 0.2314], ["C", 0.6667, 0.1667, 0.2314], ["C", 0.8333, 0.5, 0.2314], ["C", 0.0, 0.8333, 0.2314], ["C", 0.0, 0.3333, 0.2314], ["H", 0.1667, 0.6667, 0.2545], ["H", 0.3333, 0.0, 0.2545], ["H", 0.1667, 0.1667, 0.2545], ["H", 0.3333, 0.5, 0.2545], ["H", 0.5, 0.8333, 0.2545], ["H", 0.5, 0.3333, 0.2545], ["H", 0.6667, 0.6667, 0.2545], ["H", 0.8333, 0.0, 0.2545], ["H", 0.6667, 0.1667, 0.2545], ["H", 0.8333, 0.5, 0.2545], ["H", 0.0, 0.8333, 0.2545], ["H", 0.0, 0.3333, 0.2545], ["O", 0.6553, 0.0144, 0.6837], ["La", 0.7047, 0.5355, 0.6607], ["O", 0.9683, 0.8449, 0.8712], ["O", 0.1779, 0.5552, 0.8589], ["O", 0.5089, 0.5006, 0.63], ["O", 0.9108, 0.8049, 0.785], ["La", 0.2845, 0.5303, 0.8062], ["La", 0.5309, 0.1255, 0.6594], ["O", 0.4783, 0.9588, 0.6258], ["O", 0.3746, 0.8582, 0.9014], ["O", 0.6732, 0.339, 0.6288], ["O", 0.1113, 0.7676, 0.817], ["O", 0.9276, 0.6596, 0.6915], ["O", 0.1424, 0.8508, 0.7585], ["O", 0.9469, 0.2931, 0.7415], ["O", 0.9528, 0.623, 0.9072], ["O", 0.0691, 0.2477, 0.6957], ["La", 0.7045, 0.4949, 0.932], ["O", 0.725, 0.6087, 0.8377], ["La", 0.357, 0.2001, 0.7784], ["O", 0.1429, 0.3266, 0.9658], ["La", 0.7002, 0.2209, 0.8128], ["O", 0.4959, 0.3158, 0.9079], ["O", 0.0186, 0.0102, 0.6281], ["O", 0.1393, 0.5386, 0.7661], ["O", 0.9373, 0.0657, 0.8404], ["O", 0.5156, 0.9976, 0.9627], ["La", 0.2527, 0.7196, 0.7276], ["O", 0.4679, 0.9151, 0.7465], ["O", 0.5025, 0.4991, 0.962], ["O", 0.8582, 0.6927, 0.6277], ["Si", 0.3137, 0.5383, 0.8715], ["La", 0.3936, 0.0588, 0.9276], ["O", 0.4584, 0.6705, 0.8558], ["O", 0.6879, 0.024, 0.7797], ["Si", 0.5069, 0.9266, 0.7808], ["O", 0.3353, 0.8891, 0.6824], ["La", 0.0154, 0.3946, 0.6619], ["O", 0.8381, 0.1676, 0.6307], ["O", 0.4175, 0.4469, 0.7867], ["O", 0.6849, 0.6931, 0.7451], ["La", 0.1527, 0.0696, 0.859], ["La", 0.1372, 0.5924, 0.9286], ["O", 0.9842, 0.3065, 0.7985], ["La", 0.6825, 0.1091, 0.7275], ["La", 0.5349, 0.3664, 0.8589], ["O", 0.7754, 0.363, 0.8565], ["La", 0.8776, 0.2103, 0.8719], ["O", 0.8394, 0.6775, 0.9647], ["O", 0.6861, 0.7351, 0.6889], ["O", 0.9766, 0.4677, 0.9646], ["O", 0.8737, 0.0324, 0.7275], ["La", 0.5364, 0.7868, 0.9283], ["O", 0.3295, 0.1735, 0.9641], ["O", 0.298, 0.3828, 0.86], ["La", 0.8352, 0.9704, 0.6624], ["O", 0.3365, 0.6687, 0.963], ["Si", 0.9792, 0.401, 0.7708], ["O", 0.3312, 0.5502, 0.9064], ["O", 0.3082, 0.6556, 0.6265], ["Si", 0.0827, 0.8525, 0.7913], ["Si", 0.545, 0.3192, 0.7124], ["O", 0.015, 0.3228, 0.9119], ["O", 0.4592, 0.0318, 0.7971], ["O", 0.1789, 0.0754, 0.9089], ["O", 0.4389, 0.6543, 0.715], ["O", 0.4374, 0.7742, 0.7974], ["O", 0.4075, 0.214, 0.6925], ["La", 0.9285, 0.0505, 0.7914], ["O", 0.3457, 0.1487, 0.6278], ["O", 0.1703, 0.6011, 0.6838], ["O", 0.683, 0.3221, 0.696], ["O", 0.562, 0.3255, 0.8089], ["O", 0.6481, 0.0264, 0.8474], ["La", 0.1111, 0.7795, 0.6581], ["O", 0.1451, 0.0232, 0.8027], ["La", 0.2156, 0.1868, 0.663], ["Si", 0.0192, 0.1932, 0.7285], ["O", 0.6623, 0.314, 0.9642], ["O", 0.6917, 0.8643, 0.9656], ["O", 0.0521, 0.96, 0.6842], ["O", 0.6597, 0.8295, 0.6286], ["O", 0.992, 0.0214, 0.9642], ["La", 0.7322, 0.8143, 0.862], ["O", 0.1255, 0.1859, 0.7523], ["O", 0.0031, 0.5342, 0.6273], ["O", 0.5411, 0.2617, 0.7445], ["O", 0.8446, 0.4281, 0.7758], ["La", 0.2898, 0.3225, 0.9297], ["O", 0.7012, 0.7089, 0.9061], ["O", 0.7785, 0.0288, 0.9068], ["O", 0.1643, 0.8357, 0.96], ["La", 0.9381, 0.8239, 0.7246], ["La", 0.8847, 0.1674, 0.9476], ["La", 0.4515, 0.7568, 0.6637], ["O", 0.5527, 0.4765, 0.7098], ["La", 0.9529, 0.6231, 0.8567], ["O", 0.1603, 0.3321, 0.6302], ["Si", 0.5837, 0.6442, 0.7168], ["La", 0.972, 0.8536, 0.9267], ["O", 0.3876, 0.1087, 0.8565], ["La", 0.4045, 0.8941, 0.8502], ["La", 0.6842, 0.5575, 0.7877]]}, "structure_after_r2scan": {"lattice_angstrom": [[9.228, 5.328, 0.0], [-9.228, 5.328, 0.0], [0.0, 0.0, 46.248]], "sites_fractional": [["Si", 0.9968, 0.5061, 0.5925], ["Si", 0.1687, 0.8346, 0.583], ["Si", 0.0042, 0.0045, 0.5935], ["Si", 0.1689, 0.3341, 0.5941], ["Si", 0.3304, 0.6624, 0.5923], ["Si", 0.3359, 0.1658, 0.5928], ["Si", 0.5011, 0.4998, 0.5948], ["Si", 0.6649, 0.8312, 0.5936], ["Si", 0.4985, 0.9899, 0.5917], ["Si", 0.6663, 0.3332, 0.5936], ["Si", 0.8348, 0.6695, 0.5928], ["Si", 0.8347, 0.1673, 0.5954], ["C", 0.1661, 0.6663, 0.5776], ["C", 0.3364, 0.0008, 0.5778], ["C", 0.1695, 0.1683, 0.5795], ["C", 0.3341, 0.4982, 0.5796], ["C", 0.4988, 0.8272, 0.5781], ["C", 0.5003, 0.333, 0.5797], ["C", 0.6674, 0.6667, 0.5797], ["C", 0.8344, 0.0005, 0.5804], ["C", 0.6662, 0.1644, 0.5805], ["C", 0.8308, 0.5008, 0.5788], ["C", 0.0013, 0.8361, 0.5787], ["C", 0.0009, 0.3366, 0.5809], ["Si", 0.1666, 0.6658, 0.5368], ["Si", 0.3346, 0.001, 0.5368], ["Si", 0.1673, 0.1679, 0.5386], ["Si", 0.3342, 0.4994, 0.5388], ["Si", 0.5005, 0.8318, 0.538], ["Si", 0.4999, 0.3339, 0.5388], ["Si", 0.666, 0.6659, 0.5388], ["Si", 0.8334, 0.0006, 0.5391], ["Si", 0.6673, 0.1662, 0.539], ["Si", 0.8317, 0.4993, 0.5383], ["Si", 0.9992, 0.8338, 0.5371], ["Si", 0.9996, 0.3334, 0.5392], ["C", 0.1667, 0.5, 0.5246], ["C", 0.3333, 0.8333, 0.5246], ["C", 0.1667, 1.0, 0.5246], ["C", 0.3333, 0.3333, 0.5246], ["C", 0.5, 0.6667, 0.5246], ["C", 0.5, 0.1667, 0.5246], ["C", 0.6667, 0.5, 0.5246], ["C", 0.8333, 0.8333, 0.5246], ["C", 0.6667, 1.0, 0.5246], ["C", 0.8333, 0.3333, 0.5246], ["C", 0.0, 0.6667, 0.5246], ["C", 0.0, 0.1667, 0.5246], ["Si", 0.1667, 0.5, 0.4837], ["Si", 0.3333, 0.8333, 0.4837], ["Si", 0.1667, 1.0, 0.4837], ["Si", 0.3333, 0.3333, 0.4837], ["Si", 0.5, 0.6667, 0.4837], ["Si", 0.5, 0.1667, 0.4837], ["Si", 0.6667, 0.5, 0.4837], ["Si", 0.8333, 0.8333, 0.4837], ["Si", 0.6667, 1.0, 0.4837], ["Si", 0.8333, 0.3333, 0.4837], ["Si", 0.0, 0.6667, 0.4837], ["Si", 0.0, 0.1667, 0.4837], ["C", 0.1667, 0.6667, 0.47], ["C", 0.3333, 0.0, 0.47], ["C", 0.1667, 0.1667, 0.47], ["C", 0.3333, 0.5, 0.47], ["C", 0.5, 0.8333, 0.47], ["C", 0.5, 0.3333, 0.47], ["C", 0.6667, 0.6667, 0.47], ["C", 0.8333, 0.0, 0.47], ["C", 0.6667, 0.1667, 0.47], ["C", 0.8333, 0.5, 0.47], ["C", 0.0, 0.8333, 0.47], ["C", 0.0, 0.3333, 0.47], ["Si", 0.1667, 0.6667, 0.4292], ["Si", 0.3333, 0.0, 0.4292], ["Si", 0.1667, 0.1667, 0.4292], ["Si", 0.3333, 0.5, 0.4292], ["Si", 0.5, 0.8333, 0.4292], ["Si", 0.5, 0.3333, 0.4292], ["Si", 0.6667, 0.6667, 0.4292], ["Si", 0.8333, 0.0, 0.4292], ["Si", 0.6667, 0.1667, 0.4292], ["Si", 0.8333, 0.5, 0.4292], ["Si", 0.0, 0.8333, 0.4292], ["Si", 0.0, 0.3333, 0.4292], ["C", 1.0, 0.5, 0.4157], ["C", 0.1667, 0.8333, 0.4157], ["C", 0.0, 0.0, 0.4157], ["C", 0.1667, 0.3333, 0.4157], ["C", 0.3333, 0.6667, 0.4157], ["C", 0.3333, 0.1667, 0.4157], ["C", 0.5, 0.5, 0.4157], ["C", 0.6667, 0.8333, 0.4157], ["C", 0.5, 1.0, 0.4157], ["C", 0.6667, 0.3333, 0.4157], ["C", 0.8333, 0.6667, 0.4157], ["C", 0.8333, 0.1667, 0.4157], ["Si", 1.0, 0.5, 0.3748], ["Si", 0.1667, 0.8333, 0.3748], ["Si", 0.0, 0.0, 0.3748], ["Si", 0.1667, 0.3333, 0.3748], ["Si", 0.3333, 0.6667, 0.3748], ["Si", 0.3333, 0.1667, 0.3748], ["Si", 0.5, 0.5, 0.3748], ["Si", 0.6667, 0.8333, 0.3748], ["Si", 0.5, 1.0, 0.3748], ["Si", 0.6667, 0.3333, 0.3748], ["Si", 0.8333, 0.6667, 0.3748], ["Si", 0.8333, 0.1667, 0.3748], ["C", 0.1667, 0.6667, 0.3611], ["C", 0.3333, 0.0, 0.3611], ["C", 0.1667, 0.1667, 0.3611], ["C", 0.3333, 0.5, 0.3611], ["C", 0.5, 0.8333, 0.3611], ["C", 0.5, 0.3333, 0.3611], ["C", 0.6667, 0.6667, 0.3611], ["C", 0.8333, 0.0, 0.3611], ["C", 0.6667, 0.1667, 0.3611], ["C", 0.8333, 0.5, 0.3611], ["C", 0.0, 0.8333, 0.3611], ["C", 0.0, 0.3333, 0.3611], ["H", 0.1667, 0.6667, 0.338], ["H", 0.3333, 0.0, 0.338], ["H", 0.1667, 0.1667, 0.338], ["H", 0.3333, 0.5, 0.338], ["H", 0.5, 0.8333, 0.338], ["H", 0.5, 0.3333, 0.338], ["H", 0.6667, 0.6667, 0.338], ["H", 0.8333, 0.0, 0.338], ["H", 0.6667, 0.1667, 0.338], ["H", 0.8333, 0.5, 0.338], ["H", 0.0, 0.8333, 0.338], ["H", 0.0, 0.3333, 0.338], ["Si", 0.9934, 0.4964, 0.9996], ["Si", 0.1651, 0.8333, 0.996], ["Si", 0.0021, 0.0041, 0.9994], ["Si", 0.1654, 0.3319, 0.0007], ["Si", 0.3317, 0.665, 0.9984], ["Si", 0.3334, 0.1673, 0.9993], ["Si", 0.4995, 0.4991, 0.9977], ["Si", 0.667, 0.8341, 0.0001], ["Si", 0.4997, 0.9951, 0.9979], ["Si", 0.6654, 0.3311, 0.9995], ["Si", 0.8332, 0.6686, 0.9998], ["Si", 0.831, 0.1659, 0.0122], ["C", 0.1638, 0.6656, 0.0117], ["C", 0.3334, 0.9982, 0.0116], ["C", 0.1673, 0.167, 0.0139], ["C", 0.3328, 0.4994, 0.0127], ["C", 0.4986, 0.8312, 0.0131], ["C", 0.5001, 0.3335, 0.013], ["C", 0.6652, 0.6664, 0.013], ["C", 0.8341, 0.9997, 0.0149], ["C", 0.6626, 0.1637, 0.0141], ["C", 0.8306, 0.4995, 0.0135], ["C", 0.0014, 0.8359, 0.0124], ["C", 0.9995, 0.3338, 0.015], ["Si", 0.166, 0.6674, 0.0532], ["Si", 0.3326, 0.9986, 0.0531], ["Si", 0.1675, 0.1665, 0.0543], ["Si", 0.3341, 0.4999, 0.0537], ["Si", 0.4986, 0.8321, 0.0538], ["Si", 0.5001, 0.3342, 0.0537], ["Si", 0.6653, 0.6656, 0.0538], ["Si", 0.8336, 0.9985, 0.0558], ["Si", 0.664, 0.1658, 0.0556], ["Si", 0.8327, 0.5007, 0.0541], ["Si", 0.0014, 0.8341, 0.0535], ["Si", 0.0014, 0.3348, 0.0559], ["C", 0.1667, 0.5, 0.0679], ["C", 0.3333, 0.8333, 0.0679], ["C", 0.1667, 1.0, 0.0679], ["C", 0.3333, 0.3333, 0.0679], ["C", 0.5, 0.6667, 0.0679], ["C", 0.5, 0.1667, 0.0679], ["C", 0.6667, 0.5, 0.0679], ["C", 0.8333, 0.8333, 0.0679], ["C", 0.6667, 1.0, 0.0679], ["C", 0.8333, 0.3333, 0.0679], ["C", 0.0, 0.6667, 0.0679], ["C", 0.0, 0.1667, 0.0679], ["Si", 0.1667, 0.5, 0.1089], ["Si", 0.3333, 0.8333, 0.1089], ["Si", 0.1667, 1.0, 0.1089], ["Si", 0.3333, 0.3333, 0.1089], ["Si", 0.5, 0.6667, 0.1089], ["Si", 0.5, 0.1667, 0.1089], ["Si", 0.6667, 0.5, 0.1089], ["Si", 0.8333, 0.8333, 0.1089], ["Si", 0.6667, 1.0, 0.1089], ["Si", 0.8333, 0.3333, 0.1089], ["Si", 0.0, 0.6667, 0.1089], ["Si", 0.0, 0.1667, 0.1089], ["C", 0.1667, 0.6667, 0.1225], ["C", 0.3333, 0.0, 0.1225], ["C", 0.1667, 0.1667, 0.1225], ["C", 0.3333, 0.5, 0.1225], ["C", 0.5, 0.8333, 0.1225], ["C", 0.5, 0.3333, 0.1225], ["C", 0.6667, 0.6667, 0.1225], ["C", 0.8333, 0.0, 0.1225], ["C", 0.6667, 0.1667, 0.1225], ["C", 0.8333, 0.5, 0.1225], ["C", 0.0, 0.8333, 0.1225], ["C", 0.0, 0.3333, 0.1225], ["Si", 0.1667, 0.6667, 0.1633], ["Si", 0.3333, 0.0, 0.1633], ["Si", 0.1667, 0.1667, 0.1633], ["Si", 0.3333, 0.5, 0.1633], ["Si", 0.5, 0.8333, 0.1633], ["Si", 0.5, 0.3333, 0.1633], ["Si", 0.6667, 0.6667, 0.1633], ["Si", 0.8333, 0.0, 0.1633], ["Si", 0.6667, 0.1667, 0.1633], ["Si", 0.8333, 0.5, 0.1633], ["Si", 0.0, 0.8333, 0.1633], ["Si", 0.0, 0.3333, 0.1633], ["C", 1.0, 0.5, 0.1768], ["C", 0.1667, 0.8333, 0.1768], ["C", 0.0, 0.0, 0.1768], ["C", 0.1667, 0.3333, 0.1768], ["C", 0.3333, 0.6667, 0.1768], ["C", 0.3333, 0.1667, 0.1768], ["C", 0.5, 0.5, 0.1768], ["C", 0.6667, 0.8333, 0.1768], ["C", 0.5, 1.0, 0.1768], ["C", 0.6667, 0.3333, 0.1768], ["C", 0.8333, 0.6667, 0.1768], ["C", 0.8333, 0.1667, 0.1768], ["Si", 1.0, 0.5, 0.2178], ["Si", 0.1667, 0.8333, 0.2178], ["Si", 0.0, 0.0, 0.2178], ["Si", 0.1667, 0.3333, 0.2178], ["Si", 0.3333, 0.6667, 0.2178], ["Si", 0.3333, 0.1667, 0.2178], ["Si", 0.5, 0.5, 0.2178], ["Si", 0.6667, 0.8333, 0.2178], ["Si", 0.5, 1.0, 0.2178], ["Si", 0.6667, 0.3333, 0.2178], ["Si", 0.8333, 0.6667, 0.2178], ["Si", 0.8333, 0.1667, 0.2178], ["C", 0.1667, 0.6667, 0.2314], ["C", 0.3333, 0.0, 0.2314], ["C", 0.1667, 0.1667, 0.2314], ["C", 0.3333, 0.5, 0.2314], ["C", 0.5, 0.8333, 0.2314], ["C", 0.5, 0.3333, 0.2314], ["C", 0.6667, 0.6667, 0.2314], ["C", 0.8333, 0.0, 0.2314], ["C", 0.6667, 0.1667, 0.2314], ["C", 0.8333, 0.5, 0.2314], ["C", 0.0, 0.8333, 0.2314], ["C", 0.0, 0.3333, 0.2314], ["H", 0.1667, 0.6667, 0.2545], ["H", 0.3333, 0.0, 0.2545], ["H", 0.1667, 0.1667, 0.2545], ["H", 0.3333, 0.5, 0.2545], ["H", 0.5, 0.8333, 0.2545], ["H", 0.5, 0.3333, 0.2545], ["H", 0.6667, 0.6667, 0.2545], ["H", 0.8333, 0.0, 0.2545], ["H", 0.6667, 0.1667, 0.2545], ["H", 0.8333, 0.5, 0.2545], ["H", 0.0, 0.8333, 0.2545], ["H", 0.0, 0.3333, 0.2545], ["O", 0.6468, 0.0168, 0.6836], ["La", 0.6979, 0.5338, 0.6604], ["O", 0.9571, 0.8331, 0.8712], ["O", 0.1639, 0.5359, 0.8591], ["O", 0.5084, 0.5007, 0.6299], ["O", 0.8966, 0.7896, 0.7854], ["La", 0.272, 0.5168, 0.8058], ["La", 0.523, 0.1258, 0.6595], ["O", 0.4744, 0.9578, 0.6259], ["O", 0.3655, 0.8438, 0.902], ["O", 0.6688, 0.3378, 0.629], ["O", 0.0993, 0.7539, 0.8174], ["O", 0.9239, 0.658, 0.6929], ["O", 0.1318, 0.8418, 0.7591], ["O", 0.9382, 0.2804, 0.7421], ["O", 0.9449, 0.6136, 0.9074], ["O", 0.0609, 0.2422, 0.6954], ["La", 0.6983, 0.487, 0.9323], ["O", 0.7127, 0.5899, 0.8372], ["La", 0.3464, 0.1782, 0.7785], ["O", 0.1413, 0.324, 0.966], ["La", 0.6917, 0.2036, 0.8143], ["O", 0.4917, 0.3053, 0.9082], ["O", 0.0163, 0.006, 0.6285], ["O", 0.1263, 0.5307, 0.7656], ["O", 0.9266, 0.0539, 0.84], ["O", 0.5149, 0.9972, 0.9628], ["La", 0.2434, 0.7163, 0.7286], ["O", 0.4576, 0.9234, 0.7463], ["O", 0.4995, 0.4961, 0.9621], ["O", 0.8555, 0.6914, 0.6277], ["Si", 0.2995, 0.5188, 0.8716], ["La", 0.3795, 0.0434, 0.9281], ["O", 0.4427, 0.6454, 0.8544], ["O", 0.6784, 0.0104, 0.7795], ["Si", 0.4978, 0.9164, 0.7801], ["O", 0.3257, 0.8907, 0.6806], ["La", 0.0351, 0.4012, 0.6592], ["O", 0.8422, 0.1705, 0.6309], ["O", 0.3972, 0.4188, 0.7896], ["O", 0.6723, 0.6744, 0.7444], ["La", 0.1428, 0.0577, 0.8592], ["La", 0.1324, 0.5874, 0.9286], ["O", 0.9823, 0.2993, 0.7988], ["La", 0.6764, 0.1106, 0.7275], ["La", 0.5234, 0.3516, 0.8588], ["O", 0.7649, 0.3459, 0.8575], ["La", 0.8736, 0.198, 0.8727], ["O", 0.8356, 0.6722, 0.9647], ["O", 0.6811, 0.735, 0.6887], ["O", 0.9763, 0.4665, 0.9651], ["O", 0.8591, 0.0235, 0.7254], ["La", 0.5316, 0.7772, 0.9288], ["O", 0.3285, 0.1709, 0.9643], ["O", 0.2793, 0.3578, 0.863], ["La", 0.8296, 0.9723, 0.6628], ["O", 0.334, 0.6668, 0.9632], ["Si", 0.9697, 0.3892, 0.7711], ["O", 0.323, 0.5409, 0.9064], ["O", 0.3003, 0.648, 0.6266], ["Si", 0.0682, 0.8381, 0.7918], ["Si", 0.5311, 0.3197, 0.7126], ["O", 0.0065, 0.3143, 0.9126], ["O", 0.4506, 0.0157, 0.7989], ["O", 0.1694, 0.0651, 0.9094], ["O", 0.4345, 0.6598, 0.7153], ["O", 0.4256, 0.7579, 0.7942], ["O", 0.3905, 0.1971, 0.6958], ["La", 0.9202, 0.0414, 0.7912], ["O", 0.3398, 0.1449, 0.6278], ["O", 0.1689, 0.6041, 0.6843], ["O", 0.6676, 0.3208, 0.6961], ["O", 0.5513, 0.3044, 0.8095], ["O", 0.6366, 0.0059, 0.849], ["La", 0.0965, 0.7746, 0.6593], ["O", 0.1319, 0.0093, 0.8034], ["La", 0.2082, 0.1761, 0.664], ["Si", 0.0079, 0.1812, 0.7278], ["O", 0.6661, 0.3132, 0.9648], ["O", 0.6893, 0.8606, 0.9657], ["O", 0.0417, 0.9549, 0.6848], ["O", 0.6562, 0.8298, 0.6289], ["O", 0.9897, 0.019, 0.9645], ["La", 0.7211, 0.7979, 0.8609], ["O", 0.1099, 0.1645, 0.7514], ["O", 0.0003, 0.5383, 0.6271], ["O", 0.5412, 0.2888, 0.7462], ["O", 0.8305, 0.4083, 0.7764], ["La", 0.2844, 0.3141, 0.9297], ["O", 0.6889, 0.6962, 0.9057], ["O", 0.7847, 0.0186, 0.9081], ["O", 0.1627, 0.8347, 0.9602], ["La", 0.927, 0.8206, 0.7257], ["La", 0.8802, 0.1631, 0.9481], ["La", 0.4447, 0.7618, 0.6638], ["O", 0.5296, 0.471, 0.7061], ["La", 0.9405, 0.6087, 0.857], ["O", 0.1672, 0.3277, 0.6298], ["Si", 0.5743, 0.6407, 0.7157], ["La", 0.9577, 0.8493, 0.9268], ["O", 0.3761, 0.0898, 0.8574], ["La", 0.3929, 0.8787, 0.8506], ["La", 0.6708, 0.5307, 0.7863]]}, "definitions": "The barrier for holes is the channel's valence edge less the insulator's, and that for electrons is the insulator's conduction edge less the channel's. By our own rule, the glass's valence edge passes over one filled level for every 20 anions, which in oxides usually puts it 0.2 to 0.7 eV under the highest, and with nitrogen can put it further. Its conduction edge passes over up to as many empty levels that are spread over fewer than ten atoms.", "run_times": ["r²SCAN and HSE06 on the channel's crystal (8 atoms): 8 s on 16 vCPUs (Intel Xeon).", "melt, quench and vibrations of the glass with PET-MAD, 6 runs (91 atoms): 763 to 1,144 s each on 4 vCPUs (Intel Xeon).", "r²SCAN relaxation of the glass in the DFT code, 6 runs (91 atoms): 180 to 575 s each on 16 vCPUs (AMD EPYC, Intel Xeon).", "levels of the glass in the DFT code, once with HSE06 and twice with dielectric-dependent PBE0, 6 runs (91 atoms): 192 to 446 s each on 16 vCPUs (AMD EPYC, Intel Xeon).", "melt and quench of the insulator on the channel with PET-MAD, 10 runs (271 atoms): 751 to 9,684 s each on 16 vCPUs (AMD EPYC, Intel Xeon).", "r²SCAN relaxation of the stack in the DFT code, 10 runs (367 atoms): 260 to 487 s each on 16 vCPUs (AMD EPYC)."]}